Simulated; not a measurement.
{"formula": "La4Te3S4", "space_group": "C2/m", "property": "large polarons", "method": {"name": "r²SCAN+rVV10, by Fröhlich's model and Feynman's solution of it, from the band masses, the Born charges and the vibrations at Γ, with the response to a field in r²SCAN", "program": "dft", "known_error": "In our tests on six simple semiconductors and halides, the electrons' coupling lay within 20% of the value that follows from measurements in five (listed by Devreese, arXiv:cond-mat/0004497) and was half of it in CuCl (whose measured phonon we took from memory), and holes, edges of d or f bands and compounds of Pb, Bi or Po weren't tested."}, "notes": ["Spin–orbit coupling is left out. Where an edge is made of the levels of Te, other than s levels, it can change that carrier's mass severalfold, and the other values change with the mass.", "Masses are in electron masses, at the polar phonons' energy from each band edge, and α is the Fröhlich coupling. The model leaves out short-range forces, which can trap a carrier whatever its α.", "Here k is in the reciprocal vectors of the cell that is given.", "The remaining notes are on the crystal's structure and ground state.", "The gap in r²SCAN+rVV10 is typically 20 to 30% too narrow, by our tests."], "caution": "Some of these results are doubtful; see the notes after them.", "values": {"electron_frohlich_coupling": null, "electron_polaron_binding_meV": null, "electron_polaron_mass_m_e": null, "hole_frohlich_coupling": null, "hole_polaron_binding_meV": null, "hole_polaron_mass_m_e": null, "mean_longitudinal_polar_phonon_meV": null}, "structure": {"cell": {"a": 7.026, "b": 14.578, "c": 7.009, "beta": 100.59}, "sites": [["La", "8j", 0.2425, 0.3416, 0.7464], ["Te", "2a", 0, 0, 0], ["Te", "4i", 0.3696, 0, 0.6298], ["S", "4g", 0, 0.2759, 0], ["S", "4h", 0, 0.2184, 0.5]], "relaxed_in": "r²SCAN+rVV10", "starting_structure": "a guess, made by putting other elements into another crystal's structure, and relaxing or resizing it with learned potentials"}, "ground_state": {"method": "r²SCAN+rVV10", "program": "dft", "energy_above_hull_meV_per_atom": 28, "magnetic_order": "none"}, "notes_on_the_results": {"notes": ["A polar vibration is so soft that the coupling depends on small errors in the forces. The lowest polar one lies at 5 cm⁻¹, and its kinetic energy is 93% Te. Adding (2.5 meV)² to the square of each vibration's energy changes the coupling by more than our limit of 8%.", "ε∞ is 6.75 and ε₀ is too large to be sure of, and 1/ε∞ − 1/ε₀, as a mean over directions, is 0.125. The longitudinal polar modes that screen most lie between 1 and 36 meV. One mean stands for them only roughly. Of all this, only ε∞ counts as a value.", "Electrons, at a point near k = (0.25, 1, −0.27): the conductivity mass is 0.48, and α uses ⟨√m⟩² = 0.62. Summed over the polar modes, α is 4.52, and with a mean phonon of 10 meV the length √(ħ/2mω) is 25.4 Å. The polaron is bound by 46.0 meV, and its mass is 5.7. With the band's anisotropy, the coupling is taken to add to the polaron's mass as α = 6.78 would in a round band. By direction and band, the masses run from about 0.21 to 1.8 or more, so one mass stands for them only roughly. The polaron's mass is unsure, since at so strong a coupling it rises steeply with any error in α, and the carrier may trap itself. None of these numbers for the electrons counts as a value, since they rest on that soft vibration, and since in r²SCAN+rVV10 another valley at the zone-boundary point k = (0, 0, 0.5), or a flat stretch of the band, lies within 0.05 eV of their edge, and the model leaves that out.", "Holes, at the zone-boundary point k = (0.5, 0.5, 0): the conductivity mass is 0.67, and α uses ⟨√m⟩² = 0.75. Summed over the polar modes, α is 5.12, and with a mean phonon of 9 meV the length √(ħ/2mω) is 23.6 Å. The polaron is bound by 51.0 meV, and its mass is 5.3. With the band's anisotropy, the coupling is taken to add to the polaron's mass as α = 6.21 would in a round band. By direction and band, the masses run from about 0.37 to 1.7 or more, so one mass stands for them only roughly. The polaron's mass is unsure, since at so strong a coupling it rises steeply with any error in α, and the carrier may trap itself. None of these numbers for the holes counts as a value, since they rest on that soft vibration, and since in r²SCAN+rVV10 another valley at a point near k = (0.01, 0.46, −0.5), or a flat stretch of the band, lies within 0.05 eV of their edge, and the model leaves that out.", "The lowest vibration at Γ, at 5 cm⁻¹, is too near zero to tell whether the crystal would distort."]}, "run_times": {"this_property": ["r²SCAN+rVV10 finite-difference Γ-point phonons with their ground state (11 atoms, 45 k-points): 69 s on 16 vCPUs (AMD EPYC).", "r²SCAN DFPT permittivity and Born charges with their ground state (11 atoms, 45 k-points, further k-points of its own for the field's response): 39 s on 16 vCPUs (AMD EPYC).", "r²SCAN+rVV10 single point with band energies, 2 runs (11 atoms, 32 k-points): 24 s (bands at 189 k-points) and 25 s (bands at 197 k-points) on 16 vCPUs (AMD EPYC).", "r²SCAN+rVV10 single point with band energies, 6 runs (11 atoms, 32 k-points): from 9 s (bands at 1 k-point) to 18 s (bands at 20 k-points) on 4 vCPUs (AMD EPYC), summing to 82 s.", "Together these used 47 vCPU-minutes."]}}